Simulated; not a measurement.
{"what": "The least recoil energy that knocks GeH off a surface, as in sputtering and in the ion step of plasma atomic layer etching", "surface": "Si₀.₅Ge₀.₅(100)-(2×1), with one H on each dimer atom, then modified (added O: 24 in the cell, or 19.6 per nm²)", "kick": "It's given to the group GeH, led by its Ge, along the outward normal.", "series": "Other records change the material, its ending, the modifier, its coverage, the kicked atoms or the angle.", "method": "Born–Oppenheimer molecular dynamics in plane-wave PAW DFT, with r²SCAN in VASP, a cutoff of 400 eV and no dipole correction. It has a shifted 2×2 mesh, Gaussian smearing of 0.08 eV, whose free energy it follows, and the PAW files Ge, H, O and Si.", "search": "The kicked atoms are given one common velocity, and the rest start still, at 0 K. Velocity Verlet moves them on VASP's forces, with no thermostat and a time step that keeps each move under about 0.1 Å. As bonds stretch, the electrons are solved again from spin-polarised starts, and a lower state is taken. A trial near the threshold then goes back to about where that state became the lower. The energy that it still gains is added to the outward motion of the kicked atoms and their ligands. A trial ends once the leading atom has turned back, or has come clear, with whatever it carries, by 2.5 Å more than the covalent radii's sum and at least 4 Å, or by 0.8 Å less once it's over the whole slab and pulled by under 0.2 eV/Å. One that does neither in 1.6 ps or 700 steps, or that nears the slab's next image, counts as not leaving. One that is clear counts as leaving if it has energy to spare. That is its kinetic energy along the normal, less the binding that remains and the numerical drift of the total energy, of which a hot molecule, or one with atoms that weren't kicked, is charged only its rise's share. The binding comes from the slab and the fragment calculated apart, each neutral and as it stands. Kicks are tried until one that takes it off and one that doesn't lie within 6%. That assumes that a stronger kick never does less, which can fail where the atom runs into others or can take them with it. Where that seemed likely, a weaker kick was tried too.", "limits": "This is one site and one direction, and counts only the first flight. What leaves is taken to be neutral, and the electrons stay in their lowest state that was found. Their total spin is free to change, which a real flight may be too quick for, and would then cost more. There are no vibrations, which would spread the threshold, and no spin–orbit coupling, which would lower it for a heavy open-shell atom. It isn't the ion energy at which sputtering begins, since an ion passes on only part of its energy, and that has to be turned outwards.", "check_against_measurements": "Three thresholds in r²SCAN were checked against electron-beam damage. A threshold's largest part is the energy to free an atom, which was checked by 24 elements' cohesive energies, without zero-point or spin–orbit terms. In r²SCAN those are a mean of 0.36 eV (6%) off, and the differences between elements 0.51 eV (25%), of which 94% have the right sign. The three thresholds meet the marks that were set beforehand, and those differences miss theirs, of 20%. Neither check has a surface of this sort, so it's unchecked.", "slab": "Ge₂₈H₂₄O₂₄Si₂₈, over 122 Å². The slab was cut from the bulk crystal, with 7 atomic layers and an H-capped back. The lowest 2 layers and their H are held. Of the surface before its modification: The alloy is one random arrangement, with each layer half Ge and every dimer Si–Ge, whereas Ge gathers at a real face. The modified layer is the lowest, in r²SCAN+rVV10 in our DFT code, of those that learned potentials proposed after 10,544 trial structures. A plasma leaves a layer that is less ordered, and often thicker. Its lattice is r²SCAN+rVV10's, from our DFT code. Its free atoms were relaxed in r²SCAN in VASP, to a largest force of 0.03 eV/Å.", "threshold_in_r²SCAN": {"eV": 15.1, "between_eV": [14.74, 15.55], "found": "as the middle of those two kicks, to within 2.7%", "the_Ge_leaves_just_above_it_as": "GeH", "ratio_to_the_frozen_removal_energy": 1.61}, "the_kicked_atoms": {"about": "In r²SCAN, before the kick. Bonds are judged by distance, up to 1.25 times the covalent radii's sum, but none is counted between a compound's cations, and only one for an H on a non-metal. Bader's charges scatter by about 0.1 e between like atoms, and divide a bond between the host's own atoms unreliably.", "kicked_mass_Da": 73.6, "depth_of_the_Ge_under_the_highest_atom_Å": 2.58, "bonds_to_the_rest_Å": {"Ge–O": [1.79, 1.79], "Ge–Ge": [2.46]}, "bonds_within_the_group_Å": {"Ge–H": [1.53]}, "in_the_way": "Going straight, a kicked Ge would pass 1.52 Å from O 79. They're 1.79 Å apart at rest, and their covalent radii sum to 1.86. So it probably has to squeeze past, and the threshold may not be a measure of its bonds alone.", "Bader_charges_e": {"the_kicked_Ge": 1.46, "the_whole_group": 1.19, "mean_of_the_atoms_that_hold_it": {"Ge": -0.1, "O": -1.42}}, "the_slab's_gap_on_these_k_points_eV": 1.46}, "frozen_removal_energy": {"about": "The energy to take the kicked atoms far away with every atom frozen, theirs and the slab's, as single points on the r²SCAN structure. The slab and the free atoms are each neutral, and each the lowest that a few starting spins led to. The other methods start from r²SCAN's electronic states, and only rVV10 has long-range dispersion. Nothing relaxes, so it's more than a desorption energy.", "eV": {"r²SCAN": 9.41, "r²SCAN+rVV10": 9.61, "PBEsol": 9.3, "RPBE": 7.94, "HSE06": 9.56}, "the_methods": "agree that it costs energy", "spread_eV": 1.67, "spread_%_of_r²SCAN's": 17.8, "moments_in_r²SCAN_μB": {"free GeH": 1, "the slab that is left": 0.99}}, "trials_in_r²SCAN": [{"kick_eV": 13.47, "outcome": "the Ge turned back", "after_fs": 222, "steps_calculated": 207, "highest_rise_of_the_group's_centre_Å": 4.73, "gained_by_changes_of_spin_state_eV": 0.02, "drift_of_the_total_energy_%_of_the_kick": 1.8}, {"kick_eV": 14.74, "outcome": "the Ge turned back", "after_fs": 201, "steps_calculated": 181, "highest_rise_of_the_group's_centre_Å": 5.3, "gained_by_changes_of_spin_state_eV": 0.01, "drift_of_the_total_energy_%_of_the_kick": 0.5}, {"kick_eV": 15.55, "outcome": "GeH leaves", "after_fs": 193, "steps_calculated": 170, "highest_rise_of_the_group's_centre_Å": 6.27, "kinetic_energy_along_the_normal_eV": 0.91, "binding_that_remains_eV": 0.18, "spare_eV": 0.68, "gained_by_changes_of_spin_state_eV": 0.01, "drift_of_the_total_energy_%_of_the_kick": 0.7}, {"kick_eV": 16.84, "outcome": "GeH leaves", "after_fs": 157, "steps_calculated": 144, "highest_rise_of_the_group's_centre_Å": 6.32, "kinetic_energy_along_the_normal_eV": 2.74, "binding_that_remains_eV": 0.12, "spare_eV": 2.57, "gained_by_changes_of_spin_state_eV": 0.02, "drift_of_the_total_energy_%_of_the_kick": 0.5}], "the_slowest_flight_that_left": {"about": "In r²SCAN, after the kick of 15.55 eV. The rise, the kinetic energy and the pull are along the normal, for the centre of mass of the kicked atoms with any ligands that hung on them, less any that have broken away. Their moment is that within the PAW spheres, which hold only part of it.", "columns": ["fs", "rise_Å", "kinetic_energy_eV", "the_cell's_potential_energy_eV", "pull_back_eV_per_Å", "moment_μB"], "rows": [[8.08, 0.51, 14.11, 1.23, 4.22, 0.0], [17.13, 1.04, 12.04, 2.48, 3.81, 0.0], [25.84, 1.51, 10.58, 3.24, 2.87, 0.4], [36.21, 2.03, 9.05, 4.64, 2.76, 0.21], [46.56, 2.52, 7.84, 5.39, 2.1, 0.05], [58.16, 3.03, 6.92, 6.95, 2.01, 0.0], [69.84, 3.51, 5.62, 7.41, 3.26, 0.0], [84.92, 4.04, 3.96, 8.9, 2.85, 0.0], [101.07, 4.51, 2.73, 9.53, 2.21, 0.14], [122.45, 5.02, 1.8, 10.41, 1.2, 0.19], [146.3, 5.5, 1.3, 10.7, 1.03, 0.23], [176.28, 6.01, 0.97, 11.66, 0.27, 0.3]], "hardest_pull_eV_per_Å": 4.22, "at_a_rise_of_Å": 0.51, "as_GeH_comes_clear": {"angle_from_the_normal_deg": 50, "kinetic_energy_of_its_sideways_motion_eV": 1.3, "kinetic_energy_of_its_rotation_and_vibration_eV": 0.01, "kinetic_energy_of_the_slab_eV": 1.61, "largest_move_of_an_atom_of_the_slab_Å": 1.67}}, "tests_of_the_method": {"The frozen removal energy in r²SCAN on a Γ-centred 3×3 mesh": {"eV": 9.41, "difference_eV": 0.0, "difference_%": 0.0}}, "structure": {"about": "In Å, with atoms counted from 0.", "cell": [[11.067, 0.0, 0.0], [0.0, 11.067, 0.0], [0.0, 0.0, 27.0]], "symbols": ["Si", "Si", "Ge", "Si", "Ge", "Si", "Ge", "Ge", "Ge", "Si", "Ge", "Si", "Si", "Si", "Ge", "Ge", "H", "H", "H", "H", "H", "H", "H", "H", "H", "H", "H", "H", "H", "H", "H", "H", "Si", "Ge", "Ge", "Si", "Si", "Si", "Si", "Ge", "Ge", "Ge", "Ge", "Ge", "Ge", "Si", "Ge", "Si", "Ge", "H", "H", "H", "O", "H", "O", "O", "O", "O", "H", "O", "O", "Si", "Si", "Si", "Si", "Si", "Si", "Ge", "H", "H", "O", "O", "O", "O", "O", "O", "O", "H", "O", "O", "Ge", "Si", "Ge", "Ge", "Si", "Ge", "Si", "Si", "Si", "Si", "Si", "Ge", "Ge", "O", "O", "O", "O", "O", "O", "O", "Ge", "Ge", "Ge", "O"], "positions": [[8.3, 5.533, 2.959], [0.0, 8.3, 2.959], [8.3, 0.0, 2.959], [0.0, 2.767, 2.959], [2.767, 5.533, 2.959], [5.533, 8.3, 2.959], [2.767, 0.0, 2.959], [5.533, 2.767, 2.959], [9.683, 4.15, 4.343], [1.383, 6.917, 4.343], [9.683, 9.683, 4.343], [1.383, 1.383, 4.343], [4.15, 4.15, 4.343], [6.917, 6.917, 4.343], [4.15, 9.683, 4.343], [6.917, 1.383, 4.343], [7.483, 4.721, 2.046], [9.133, 6.326, 2.044], [0.831, 9.102, 2.049], [10.237, 7.505, 2.044], [7.467, 10.225, 2.018], [9.121, 0.841, 2.006], [10.257, 1.954, 2.036], [0.807, 3.582, 2.037], [3.584, 6.371, 2.0], [1.93, 4.685, 2.029], [6.342, 9.119, 2.042], [4.724, 7.488, 2.036], [1.928, 10.234, 2.017], [3.598, 0.842, 2.015], [6.372, 3.599, 2.017], [4.704, 1.916, 2.021], [0.074, 5.563, 5.686], [2.729, 8.3, 5.792], [11.039, 0.018, 5.704], [2.812, 2.725, 5.719], [5.58, 11.035, 5.711], [1.557, 4.265, 6.998], [1.26, 9.669, 7.091], [4.17, 1.208, 7.137], [6.95, 9.687, 7.139], [2.685, 5.567, 8.699], [11.141, 8.279, 8.64], [8.358, 11.056, 8.655], [1.329, 6.886, 10.314], [9.993, 9.908, 10.017], [8.854, 9.364, 12.041], [10.773, 7.373, 13.666], [2.528, 8.771, 13.241], [9.633, 2.164, 12.265], [3.384, 8.878, 14.485], [7.344, 6.069, 13.932], [0.044, 10.871, 10.774], [-0.26, 11.782, 13.13], [1.921, 12.317, 9.108], [5.267, 9.202, 9.868], [1.332, 7.482, 13.437], [0.66, 3.237, 10.048], [10.538, 7.108, 15.092], [3.57, 8.548, 11.804], [10.046, 8.756, 13.242], [2.571, 11.008, 8.399], [4.002, 9.691, 10.741], [1.977, 2.303, 10.338], [6.763, 5.099, 13.0], [5.366, 0.826, 12.392], [0.759, 11.366, 12.167], [4.091, 3.818, 12.513], [8.139, 10.464, 12.815], [2.753, 3.997, 13.244], [2.866, 9.95, 9.617], [7.671, 3.761, 12.876], [4.691, 2.182, 12.915], [4.315, 11.099, 11.437], [6.728, 1.022, 11.546], [1.7, 12.643, 11.76], [5.623, -0.17, 13.659], [5.983, 0.209, 14.466], [1.681, 10.267, 12.877], [5.235, 4.822, 13.453], [5.484, 5.566, 5.766], [8.271, 8.317, 5.678], [8.236, 2.79, 5.811], [4.145, 6.978, 7.324], [6.671, 4.047, 7.166], [9.779, 7.073, 6.994], [9.546, 1.243, 7.065], [5.712, 8.307, 8.582], [8.868, 5.645, 8.554], [0.092, 3.413, 8.523], [7.406, 6.902, 10.728], [10.422, 5.339, 11.221], [8.846, 3.292, 11.563], [6.753, 7.279, 9.303], [9.958, 4.474, 8.736], [-0.568, 2.009, 8.145], [10.134, 6.136, 12.819], [8.847, 6.287, 10.125], [7.457, 4.919, 8.32], [7.625, 8.08, 11.769], [5.451, 2.647, 8.664], [3.817, 3.813, 10.069], [7.35, 1.817, 10.033], [6.64, 5.713, 11.466]], "held_atoms": [0, 1, 2, 3, 4, 5, 6, 7, 8, 9, 10, 11, 12, 13, 14, 15, 16, 17, 18, 19, 20, 21, 22, 23, 24, 25, 26, 27, 28, 29, 30, 31], "kicked_atoms": [67, 69], "direction_of_the_kick": [0, 0, 1], "moves_of_over_0.2_Å_by_the_end_of_the_trial_at_15.55_eV": {"Ge 40": [0.06, -0.24, 0.3], "Ge 41": [0.19, -0.1, -0.07], "Ge 42": [-0.08, 0.2, -0.03], "Ge 43": [-0.14, 0.12, 0.23], "Ge 44": [-0.4, -0.33, -0.45], "Si 45": [-0.14, 0.0, 0.15], "Ge 46": [-0.2, -0.22, 0.08], "Si 47": [0.12, 0.16, -0.06], "H 51": [0.43, -0.08, 0.52], "O 52": [-0.2, -0.04, 0.26], "H 53": [0.0, 0.03, 0.24], "O 54": [0.03, 0.1, 0.18], "O 56": [-0.03, 0.15, -0.52], "H 58": [0.52, 0.34, -0.03], "Si 63": [0.03, 0.12, 0.17], "Si 64": [0.22, -0.28, 1.02], "Si 65": [-0.22, 0.18, 0.31], "Ge 67": [2.27, -0.28, 6.26], "H 68": [-0.23, -0.12, -0.09], "H 69": [4.67, -0.53, 6.73], "O 71": [0.5, -0.05, 0.72], "O 72": [-0.48, -0.07, 0.3], "O 74": [-0.23, 0.57, 0.35], "O 75": [-0.19, 0.14, 0.11], "H 77": [-0.47, -0.13, 0.24], "O 78": [0.1, 0.18, 0.08], "O 79": [0.5, -0.54, 1.5], "Ge 85": [-0.13, -0.06, 0.3], "Si 86": [-0.03, 0.07, 0.2], "Si 87": [-0.02, -0.33, 0.48], "Si 88": [-0.27, 0.02, 0.33], "Si 89": [-0.15, 0.14, 0.2], "Si 90": [-0.46, -0.35, 0.75], "Ge 91": [-0.26, -0.12, 0.35], "Ge 92": [-0.26, -0.11, 0.44], "O 93": [-0.91, -0.37, 1.03], "O 94": [-0.33, -0.07, 0.34], "O 95": [-0.05, 0.1, 0.18], "O 96": [0.06, 0.03, 0.24], "O 97": [-0.56, -0.14, 0.31], "O 98": [-0.28, 0.29, -0.05], "O 99": [-0.21, -0.24, 0.51], "Ge 101": [0.13, 0.06, 0.18], "Ge 102": [-0.23, 0.16, 0.23], "O 103": [-0.06, -0.31, 1.07]}}, "run_times": ["r²SCAN relaxation in VASP (104 atoms): 1,982 s on 32 vCPUs (AMD EPYC).", "single point in VASP (r²SCAN), 6 runs (102 to 104 atoms): 158 to 3,227 s each on 32 vCPUs (AMD EPYC).", "single points of a free atom or molecule in VASP, in several spin states (r²SCAN), 3 runs (2 atoms): 57 to 84 s each on 16 vCPUs (AMD EPYC).", "a leg of a r²SCAN trajectory in VASP, 23 runs (104 atoms): 2,257 to 5,916 s each on 32 vCPUs (AMD EPYC, Intel Xeon).", "single points in VASP (r²SCAN, r²SCAN+rVV10, PBEsol, RPBE), 2 runs (102 to 104 atoms): 266 to 847 s each on 32 vCPUs (AMD EPYC, Intel Xeon).", "single points of a free atom or molecule in VASP, in several spin states (r²SCAN, r²SCAN+rVV10, PBEsol, RPBE) (2 atoms): 100 s on 16 vCPUs (AMD EPYC).", "r²SCAN single point in VASP, with Bader's charges by critic2 (104 atoms): 145 s on 32 vCPUs (AMD EPYC).", "single points in VASP (r²SCAN, HSE06), 2 runs (102 to 104 atoms): 1,777 to 8,338 s each on 32 vCPUs (AMD EPYC).", "single points of a free atom or molecule in VASP, in several spin states (r²SCAN, HSE06) (2 atoms): 97 s on 16 vCPUs (AMD EPYC)."]}